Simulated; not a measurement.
{"formula": "Y2Pd4Ga3Ge", "space_group": "P-4m2", "property": "electric field gradients and quadrupole couplings", "method": {"name": "r²SCAN", "program": "our DFT code", "known_error": "In our tests on 74 crystals, 83 quadrupole couplings of various elements lay typically 10% from the measured ones, and within 25% four times in five, though small ones can be far off."}, "notes": ["The gradients are for atoms at rest. Vzz is the tensor's principal value of largest size. A coupling is the size of eQVzz/h, for the isotope's tabulated quadrupole moment Q (Stone, IAEA, INDC(NDS)-0833, 2021). A site's number counts its element's sites in the structure's order."], "caution": "Some of these results are doubtful; see the notes after them.", "values": {"sites": {"Y": {"Vzz_1e21_V_per_m2": 3.85, "asymmetry": 0.45}, "Pd1": {"Vzz_1e21_V_per_m2": 0.94, "asymmetry": 0.0, "isotope": "105Pd", "quadrupole_coupling_size_MHz": 14.9, "highest_NQR_line_MHz": 4.48}, "Pd2": {"Vzz_1e21_V_per_m2": 1.24, "asymmetry": 0.0, "isotope": "105Pd", "quadrupole_coupling_size_MHz": 19.9, "highest_NQR_line_MHz": 5.96}, "Pd3": {"Vzz_1e21_V_per_m2": 2.19, "asymmetry": 0.41, "isotope": "105Pd", "quadrupole_coupling_size_MHz": 35.0, "highest_NQR_line_MHz": 10.2}, "Ga1": {"Vzz_1e21_V_per_m2": -6.64, "asymmetry": 0.0, "Vzz_axis": "along c", "isotope": "69Ga", "quadrupole_coupling_size_MHz": 27.5, "highest_NQR_line_MHz": 13.7}, "Ga2": {"Vzz_1e21_V_per_m2": -4.26, "asymmetry": 0.13, "Vzz_axis": "along c (towards a neighbouring Pd)", "isotope": "69Ga", "quadrupole_coupling_size_MHz": 17.6, "highest_NQR_line_MHz": 8.84}, "Ge": {"Vzz_1e21_V_per_m2": -5.5, "asymmetry": 0.0, "isotope": "73Ge", "quadrupole_coupling_size_MHz": 26.1, "highest_NQR_line_MHz": 4.35}}}, "structure": {"cell": {"a": 4.142, "c": 10.644}, "sites": [["Y", "2g", 0, 0.5, 0.2599], ["Pd", "1a", 0, 0, 0], ["Pd", "1b", 0.5, 0.5, 0], ["Pd", "2g", 0, 0.5, 0.6365], ["Ga", "1c", 0.5, 0.5, 0.5], ["Ga", "2g", 0, 0.5, 0.8666], ["Ge", "1d", 0, 0, 0.5]], "relaxed_in": "r²SCAN", "starting_structure": "a calculated one from the Alexandria database"}, "ground_state": {"method": "r²SCAN", "program": "our DFT code", "energy_above_hull_meV_per_atom": 56, "magnetic_order": "none"}, "notes_on_the_results": {"notes": ["By Löwdin's projections, Ga1's p orbital along the axis of Vzz holds 0.93 electrons, and the two across it 0.70 each on average; Ga2's p orbital along the axis of Vzz holds 0.84 electrons, and the two across it 0.79 each on average. These counts move charge from anions to cations, so they compare only between sites with like neighbours, and to about 0.03 electron. In our tests such counts followed large changes of a gradient, but not always those of about 10%.", "The gradient at Pd1, Pd2 and Pd3 is what is left of large parts that cancel. In our repeats of gradients over 0.3 × 10²¹ V/m² that passed our other checks, our DFT code's and VASP's sizes differed by over a quarter at 3 of 36 sites of Pd and 12 of 55 of Pt.", "At Y, Pd1, Pd2, Pd3 and Ge, a coarser mesh of k-points may change the gradient by up to a quarter, or by 0.04 × 10²¹ V/m² where it is small."]}, "run_times": {"this_property": ["Our DFT code, r²SCAN single point with electric field gradients (10 atoms, 2,250 k-points): 23 s on 16 vCPUs (AMD EPYC).", "Our DFT code, r²SCAN single point with electric field gradients (10 atoms, 968 k-points): 82 s on 4 vCPUs (Intel Xeon).", "Our DFT code, r²SCAN single point (10 atoms, 486 k-points): 70 s on 4 vCPUs (Intel Xeon).", "Together these used 16 vCPU-minutes."]}}